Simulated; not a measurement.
{"material": "amorphous SiO₂/largely crystalline HfO₂ with an oxide layer of 75% Nb and 25% Mg", "family": "dipole layers between amorphous silica and largely crystalline hafnia", "design": {"dopant": "Mg", "codopant": "Nb", "share": 75}, "added_cations_1e14_per_cm2": {"Mg": 1.81, "Nb": 5.44}, "method": "Learned potentials made this structure. NEP89 quenched the two films, and PET-MAD relaxed them, and then, with every mass set to 25 u, melted the middle of the stack at 5000 K, held it at 3200 K for 4.5 ps, cooled it to 1400 K in 9 ps and then to 100 K, and relaxed it. r²SCAN at 500 eV (PAW, Γ point, dipole correction) then relaxed it for up to 12 steps, towards 0.12 eV/Å. Atoms tagged 0 stayed where the potentials put them, and those tagged 2 moved as one body. The undoped stacks' and crystalline oxides' values were calculated beforehand in the DFT code, with the same PAW files. A threshold shift is the vacuum step of a blank, which is the same stack with a layer of HfO₂, less this stack's.", "check_against_measurements": "This method missed its check: for six elements, differences between mean shifts were 0.32 V off, where 0.25 was allowed and predicting no change gives 0.44. That supports a large change's direction, and not its size. The other quantities are unchecked. No measured shift was compared for Nb.", "limits": "There is no silicon channel, gate metal or fixed charge, and the layer was put at the interface by hand. The potentials have no explicit long-range electrostatics. PET-MAD's energies favour large dipoles more than r²SCAN's do, so it probably exaggerates differences between layers. The slab's free faces can set its gap. The melt's height is fixed by an assumed volume for each oxide, which the added thickness mostly repeats.", "note": "This is one small glass. Its step scatters from glass to glass by 0.6 to 1.2 V, depending on the layer, so only the mean of many is a prediction. A state's shares are as the DFT code divides it among the atoms, and another division would give other shares.", "zero_of_the_shifts": "The blank only adds HfO₂ to HfO₂, which should shift nothing, yet its vacuum step lies 0.26 ± 0.05 V from that of the stack with no layer, for an unknown cause. So the zero of these shifts is unsure by about that much, and those from the blank were mostly more negative than the measured ones. This layer's mean shift is negative from the blank and positive from the stack with no layer, so the calculation doesn't show which way it moves a threshold.", "threshold_shift_of_all_cells_V": {"mean": -0.23, "standard_error": 0.07, "cells": 128, "mean_from_the_stack_with_no_layer": 0.035}, "r2SCAN": {"vacuum_step_hafnia_less_silica_eV": -1.649, "slab_gap_eV": 3.196, "highest_filled_state_shares": {"O": 0.95, "Si": 0.04, "Hf": 0.0, "Nb": 0.0, "Mg": 0.0}, "lowest_empty_state_shares": {"O": 0.31, "Si": 0.0, "Hf": 0.05, "Nb": 0.64, "Mg": 0.0}, "threshold_shift_V": 0.267, "largest_force_left_eV_per_angstrom": 0.088, "dopants": {"Mg": {"effective_coordination_number": 4.27, "oxygen_bond_angstrom": 2.063, "share_of_its_oxygens_on_Si": 0.22, "share_of_its_oxygens_on_Hf": 0.78}, "Nb": {"effective_coordination_number": 5.26, "oxygen_bond_angstrom": 1.951, "share_of_its_oxygens_on_Si": 0.07, "share_of_its_oxygens_on_Hf": 0.85}}, "Si_O_Si_bridges": 47, "oxygens_on_one_Si": 3, "O_O_bonds": 0}, "structure_from_the_learned_potentials": {"cell_angstrom": [10.5, 10.5, 30.0], "elements": "O O O O O O O O Si O Si O O O Si O Si O O Si O Si O O Si Si Si O O O Si O O O Si O Si O O O Si O O O O O O O O Si Si Si Si O Si O O O O Si O O Si O Si O Si O O O Si Si Hf O O Hf Hf O O O O Hf O O O O O Hf O Hf O O O O Hf O O Hf O Hf O Hf O O O O O O Hf O O O O Hf Hf Hf O Hf O O Hf O O O Hf O Hf O O O Hf Hf O O Hf O Hf O O O Hf O Hf O O Nb O Nb O O O O O O O Nb O O Mg O O O Nb Nb Mg O O O Nb", "tags": "0010101011011011001010000001111001010101011010001010001011110011101010112121222212122121111211212112121222112222121121221121221221221121111212111111111111111111111111111", "positions_angstrom": [[5.346, 7.885, 5.808], [6.791, 5.822, 6.209], [8.515, 9.253, 10.03], [0.037, 2.566, 7.024], [7.387, 1.57, 13.191], [3.437, 4.273, 8.443], [8.791, 4.888, 12.51], [1.665, 0.792, 6.056], [3.765, 8.589, 11.789], [7.859, 1.215, 10.688], [1.586, 2.216, 6.818], [7.345, 5.085, 10.322], [0.458, 9.216, 11.13], [2.336, 8.826, 7.554], [8.537, 0.305, 9.539], [1.75, 3.33, 10.307], [7.77, 0.373, 6.656], [4.191, 5.452, 6.184], [6.176, 5.442, 12.736], [1.474, 7.513, 8.031], [4.86, 0.495, 17.784], [8.383, 5.905, 6.478], [7.542, 0.557, 8.252], [5.347, 9.317, 8.004], [9.937, 8.491, 6.268], [5.214, 8.133, 9.119], [2.143, 9.734, 6.193], [0.774, 3.989, 12.478], [4.846, 7.653, 12.546], [4.05, 8.556, 10.178], [0.749, 0.237, 10.62], [5.153, 6.782, 8.204], [8.458, 3.424, 8.343], [2.86, 2.068, 12.383], [2.932, 2.97, 9.258], [3.616, 10.12, 12.342], [5.375, 6.476, 6.606], [6.983, 9.658, 12.089], [8.534, 5.994, 8.103], [2.393, 7.798, 12.073], [9.028, 3.075, 6.845], [5.327, 1.124, 11.667], [9.884, 4.737, 10.139], [8.937, 9.77, 6.357], [0.236, 6.553, 11.792], [9.098, 7.178, 5.731], [3.725, 9.862, 5.752], [1.899, 6.135, 7.251], [10.162, 0.565, 9.415], [8.52, 4.809, 9.213], [7.513, 8.524, 11.063], [2.922, 4.879, 7.012], [5.168, 9.394, 6.376], [10.449, 7.977, 7.722], [4.882, 6.228, 13.33], [0.84, 8.941, 5.489], [6.45, 7.873, 10.063], [2.345, 0.428, 10.382], [0.41, 1.413, 11.743], [1.438, 2.667, 11.743], [6.382, 10.398, 5.943], [2.355, 1.893, 8.204], [1.108, 7.725, 11.114], [4.073, 2.212, 10.064], [6.861, 0.79, 11.898], [8.192, 1.866, 6.148], [3.725, 1.066, 11.243], [2.261, 3.598, 6.22], [1.547, 7.276, 9.621], [8.988, 4.465, 5.993], [10.198, 5.038, 11.714], [7.511, 5.661, 11.853], [3.932, 2.434, 24.086], [5.478, 5.503, 17.34], [2.643, 4.187, 24.456], [5.738, 7.358, 19.017], [1.266, 4.186, 22.986], [0.144, 9.436, 22.69], [7.924, 5.929, 22.496], [7.918, 9.431, 22.495], [2.403, 2.739, 18.945], [3.928, 9.434, 24.087], [0.812, 5.601, 14.748], [5.397, 5.935, 22.688], [5.082, 7.684, 24.507], [6.891, 4.279, 20.931], [2.67, 9.434, 22.504], [0.45, 1.929, 16.126], [3.234, 5.01, 15.949], [7.245, 1.677, 15.085], [2.061, 7.148, 16.622], [7.888, 7.682, 24.448], [1.113, 0.355, 20.634], [0.012, 0.031, 16.944], [1.265, 7.687, 22.988], [6.737, 9.333, 18.944], [2.637, 0.684, 24.458], [2.594, 9.434, 20.361], [1.554, 4.231, 20.846], [3.934, 5.934, 24.084], [7.397, 6.151, 18.825], [6.517, 4.185, 22.981], [0.555, 3.915, 16.87], [10.329, 7.686, 24.511], [5.084, 4.184, 24.509], [2.64, 7.687, 24.459], [6.785, 3.534, 15.686], [9.406, 9.245, 18.745], [9.177, 9.434, 24.079], [2.674, 5.938, 22.503], [0.146, 2.436, 22.69], [5.393, 9.436, 22.691], [3.735, 6.781, 18.636], [9.179, 2.435, 24.08], [5.339, 9.904, 16.268], [7.602, 2.591, 20.219], [5.08, 0.685, 24.511], [0.633, 3.729, 19.014], [7.887, 0.687, 24.444], [10.327, 0.685, 24.508], [8.39, 5.797, 20.5], [3.549, 8.847, 16.036], [7.89, 4.187, 24.457], [6.692, 7.626, 20.862], [6.51, 0.686, 22.979], [7.92, 2.443, 22.496], [8.16, 9.158, 20.415], [0.149, 5.937, 22.695], [10.331, 4.183, 24.51], [9.029, 0.821, 20.128], [1.263, 0.686, 22.986], [9.178, 5.933, 24.082], [5.114, 0.859, 14.935], [8.763, 5.605, 16.634], [6.513, 7.686, 22.978], [1.95, 2.693, 14.796], [0.261, 5.977, 16.675], [3.755, 0.674, 20.585], [9.289, 7.54, 20.68], [2.672, 2.432, 22.504], [2.548, 5.923, 20.191], [5.394, 2.436, 22.69], [3.603, 2.849, 20.456], [9.361, 4.018, 20.083], [9.238, 1.948, 15.328], [5.342, 0.244, 19.575], [1.771, 7.686, 20.843], [2.276, 4.535, 14.483], [3.569, 5.237, 13.219], [6.762, 0.559, 20.883], [1.79, 9.563, 18.418], [0.994, 5.713, 18.682], [10.378, 1.995, 18.224], [4.122, 4.744, 20.402], [7.557, 3.275, 18.293], [10.477, 0.281, 19.043], [10.392, 8.099, 16.263], [4.958, 6.655, 14.887], [3.233, 0.961, 14.14], [7.35, 10.31, 16.054], [5.608, 7.988, 17.095], [4.453, 8.925, 19.829], [4.017, 6.798, 16.58], [7.17, 4.674, 17.136], [8.905, 9.338, 16.8], [7.995, 7.226, 11.887], [1.826, 0.161, 15.37], [5.487, 2.261, 19.704], [1.556, 9.142, 16.534]]}, "structure_after_r2SCAN": {"cell_angstrom": [10.5, 10.5, 30.0], "elements": "O O O O O O O O Si O Si O O O Si O Si O O Si O Si O O Si Si Si O O O Si O O O Si O Si O O O Si O O O O O O O O Si Si Si Si O Si O O O O Si O O Si O Si O Si O O O Si Si Hf O O Hf Hf O O O O Hf O O O O O Hf O Hf O O O O Hf O O Hf O Hf O Hf O O O O O O Hf O O O O Hf Hf Hf O Hf O O Hf O O O Hf O Hf O O O Hf Hf O O Hf O Hf O O O Hf O Hf O O Nb O Nb O O O O O O O Nb O O Mg O O O Nb Nb Mg O O O Nb", "tags": "0010101011011011001010000001111001010101011010001010001011110011101010112121222212122121111211212112121222112222121121221121221221221121111212111111111111111111111111111", "positions_angstrom": [[5.346, 7.885, 5.808], [6.791, 5.822, 6.209], [8.525, 9.266, 10.007], [0.037, 2.566, 7.024], [7.487, 1.578, 13.188], [3.437, 4.273, 8.443], [8.826, 4.911, 12.519], [1.665, 0.792, 6.056], [3.78, 8.614, 11.762], [7.861, 1.229, 10.674], [1.586, 2.216, 6.818], [7.359, 5.094, 10.335], [0.454, 9.225, 11.131], [2.336, 8.826, 7.554], [8.55, 0.321, 9.532], [1.768, 3.334, 10.319], [7.77, 0.373, 6.656], [4.191, 5.452, 6.184], [6.246, 5.503, 12.78], [1.474, 7.513, 8.031], [5.106, 0.664, 17.869], [8.383, 5.905, 6.478], [7.542, 0.557, 8.252], [5.347, 9.317, 8.004], [9.937, 8.491, 6.268], [5.214, 8.133, 9.119], [2.143, 9.734, 6.193], [0.794, 4.002, 12.488], [4.883, 7.682, 12.486], [4.039, 8.57, 10.152], [0.761, 0.249, 10.629], [5.153, 6.782, 8.204], [8.458, 3.424, 8.343], [2.881, 2.084, 12.393], [2.932, 2.97, 9.258], [3.675, 10.138, 12.331], [5.375, 6.476, 6.606], [7.007, 9.683, 12.077], [8.534, 5.994, 8.103], [2.406, 7.839, 12.072], [9.028, 3.075, 6.845], [5.353, 1.188, 11.717], [9.891, 4.741, 10.137], [8.937, 9.77, 6.357], [0.267, 6.556, 11.79], [9.098, 7.178, 5.731], [3.725, 9.862, 5.752], [1.899, 6.135, 7.251], [10.176, 0.583, 9.421], [8.52, 4.809, 9.213], [7.53, 8.547, 11.048], [2.922, 4.879, 7.012], [5.168, 9.394, 6.376], [10.449, 7.977, 7.722], [4.958, 6.312, 13.34], [0.84, 8.941, 5.489], [6.451, 7.898, 10.067], [2.358, 0.424, 10.407], [0.428, 1.426, 11.751], [1.454, 2.682, 11.761], [6.382, 10.398, 5.943], [2.355, 1.893, 8.204], [1.119, 7.74, 11.113], [4.08, 2.203, 10.055], [6.888, 0.818, 11.907], [8.192, 1.866, 6.148], [3.745, 1.086, 11.256], [2.261, 3.598, 6.22], [1.556, 7.284, 9.621], [8.988, 4.465, 5.993], [10.229, 5.041, 11.712], [7.556, 5.688, 11.856], [4.119, 2.58, 24.187], [5.699, 5.549, 17.17], [2.83, 4.333, 24.557], [5.947, 7.572, 19.107], [1.453, 4.332, 23.087], [0.331, 9.582, 22.791], [8.111, 6.075, 22.596], [8.105, 9.577, 22.596], [2.534, 2.793, 19.09], [4.115, 9.58, 24.188], [0.974, 5.705, 14.806], [5.584, 6.081, 22.789], [5.269, 7.83, 24.608], [7.074, 4.414, 21.035], [2.857, 9.58, 22.604], [0.659, 2.024, 16.188], [3.394, 5.124, 16.028], [7.5, 1.738, 15.083], [2.289, 7.264, 16.698], [8.075, 7.829, 24.549], [1.308, 0.503, 20.743], [0.24, 0.157, 17.05], [1.452, 7.833, 23.089], [6.95, 9.503, 19.041], [2.824, 0.83, 24.559], [2.782, 9.592, 20.469], [1.696, 4.394, 20.938], [4.121, 6.08, 24.185], [7.48, 6.235, 18.914], [6.704, 4.332, 23.082], [0.777, 4.016, 16.932], [10.516, 7.833, 24.612], [5.271, 4.331, 24.61], [2.827, 7.833, 24.56], [7.132, 3.591, 15.721], [9.608, 9.417, 18.844], [9.364, 9.58, 24.18], [2.861, 6.084, 22.604], [0.333, 2.582, 22.791], [5.58, 9.582, 22.792], [4.026, 6.848, 18.709], [9.366, 2.581, 24.181], [5.564, 10.039, 16.365], [7.79, 2.743, 20.301], [5.267, 0.832, 24.612], [0.814, 3.858, 19.097], [8.074, 0.833, 24.545], [10.514, 0.831, 24.609], [8.524, 5.943, 20.579], [3.776, 8.977, 16.205], [8.077, 4.334, 24.558], [6.886, 7.791, 20.96], [6.697, 0.832, 23.08], [8.108, 2.589, 22.597], [8.368, 9.324, 20.519], [0.336, 6.083, 22.796], [10.518, 4.33, 24.611], [9.242, 0.984, 20.241], [1.45, 0.832, 23.087], [9.365, 6.079, 24.183], [5.304, 0.924, 14.991], [8.99, 5.745, 16.778], [6.7, 7.832, 23.079], [2.15, 2.764, 14.855], [0.489, 6.09, 16.742], [3.965, 0.805, 20.734], [9.459, 7.675, 20.741], [2.859, 2.578, 22.605], [2.747, 6.046, 20.278], [5.581, 2.582, 22.791], [3.77, 2.949, 20.574], [9.523, 4.178, 20.146], [9.492, 1.976, 15.303], [5.54, 0.401, 19.67], [2.002, 7.82, 20.935], [2.435, 4.622, 14.581], [3.666, 5.297, 13.271], [6.964, 0.701, 20.976], [1.998, 9.699, 18.528], [1.248, 5.819, 18.742], [10.506, 2.145, 18.288], [4.281, 4.832, 20.544], [7.708, 3.381, 18.384], [10.677, 0.449, 19.129], [10.62, 8.22, 16.373], [5.033, 6.834, 14.871], [3.411, 1.058, 14.183], [7.575, 10.433, 16.133], [5.868, 8.085, 17.151], [4.635, 9.092, 19.892], [4.25, 6.9, 16.635], [7.394, 4.766, 17.172], [9.134, 9.454, 16.878], [8.039, 7.252, 11.859], [2.035, 0.244, 15.443], [5.655, 2.397, 19.819], [1.787, 9.257, 16.641]]}, "run_times": ["melt and quench of 2 cells with the learned potential PET-MAD, 64 runs (169 atoms): 3,470 to 7,090 s each on 4 vCPUs (AMD EPYC, Intel Xeon).", "r²SCAN relaxation, 128 runs (169 atoms): 114 to 1,054 s each on 16 vCPUs (AMD EPYC, Intel Xeon).", "HSE06 single point, 4 runs (169 atoms): 475 to 845 s each on 16 vCPUs (AMD EPYC, Intel Xeon)."]}